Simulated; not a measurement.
{"series": "Light impurities in Ir, at vacancies", "what_changes": "the guest", "about": "These values are gathered from the members' own records, and the series may have further members that aren't given here. A pair of members is compared in the methods that have both. The methods disagree on it if two put it in opposite orders, each by more than any stated margin, and it's otherwise too close to tell if one is within that margin. Signs are counted likewise. A percentage is null where the mean size is within the margin. Agreement between methods doesn't show that they're right.", "quantities": [{"quantity": "the static solution energy from the guest's element, with the removed atom going to its own pure element, in eV", "methods_and_checks": [{"for": ["H"], "about": "Calculated in VASP, in an ideal crystal, at r²SCAN's structures, which began from learned potentials' searches. The other methods are single points. A check against measurements of hydrogen in metals met our marks for the heats of solution, solubilities and vacancies' binding or dissociation energies."}, {"for": ["He"], "about": "Calculated in VASP, in an ideal crystal, at r²SCAN's structures, which began from learned potentials' searches. The other methods are single points. A check against measurements of helium in metals had too few cases for a verdict."}, {"for": ["B", "C", "N", "O"], "about": "Calculated in VASP, in an ideal crystal, at r²SCAN's structures, which began from learned potentials' searches. The other methods are single points. A check against measurements of B, C, N or O in metals missed our marks for the heats of solution."}, {"for": ["F", "P", "S", "Cl", "Ar", "Br", "I"], "about": "Calculated in VASP, in an ideal crystal, at r²SCAN's structures, which began from learned potentials' searches. The other methods are single points. We found no sound measurement for this sort of guest and host, so these values are unchecked."}], "members": [{"member": "H", "note": "The guest's element is taken as H₂ gas.", "r²SCAN": 1.71, "r²SCAN+rVV10": 1.83, "PBEsol": 1.72, "RPBE": 1.69}, {"member": "He", "note": "The guest's element is taken as He gas.", "r²SCAN": 3.2, "r²SCAN+rVV10": 3.32, "PBEsol": 3.34, "RPBE": 3.17}, {"member": "B", "note": "The guest's element is taken as α-rhombohedral B.", "r²SCAN": 1.47, "r²SCAN+rVV10": 1.6, "PBEsol": 1.65, "RPBE": 1.32}, {"member": "C", "note": "The guest's element is taken as diamond, which is not its standard state.", "r²SCAN": 3.27, "r²SCAN+rVV10": 3.46, "PBEsol": 3.41, "RPBE": 2.93}, {"member": "N", "note": "The guest's element is taken as N₂ gas.", "r²SCAN": 3.78, "r²SCAN+rVV10": 3.78, "PBEsol": 3.68, "RPBE": 3.85}, {"member": "O", "note": "The guest's element is taken as O₂ gas.", "r²SCAN": 1.86, "r²SCAN+rVV10": 1.89, "PBEsol": 1.97, "RPBE": 2.08}, {"member": "F", "note": "The guest's element is taken as F₂ gas.", "r²SCAN": 1.73, "r²SCAN+rVV10": 1.75, "PBEsol": 2.03, "RPBE": 2.02}, {"member": "P", "note": "The guest's element is taken as P₂ gas, which is not its standard state. Its own record lists a doubt.", "r²SCAN": 0.31, "r²SCAN+rVV10": 0.15, "PBEsol": -0.1, "RPBE": 0.47}, {"member": "S", "note": "The guest's element is taken as S₂ gas, which is not its standard state. Its own record lists a doubt.", "r²SCAN": 1.89, "r²SCAN+rVV10": 1.76, "PBEsol": 1.42, "RPBE": 1.92}, {"member": "Cl", "note": "The guest's element is taken as Cl₂ gas. Its own record lists a doubt.", "r²SCAN": 4.39, "r²SCAN+rVV10": 4.28, "PBEsol": 4.12, "RPBE": 4.49}, {"member": "Ar", "note": "The guest's element is taken as Ar gas. Its own record lists a doubt.", "r²SCAN": 8.53, "r²SCAN+rVV10": 8.46, "PBEsol": 8.23, "RPBE": 8.49}, {"member": "Br", "note": "The guest's element is taken as Br₂ gas, which is not its standard state. Its own record lists a doubt.", "r²SCAN": 4.85, "r²SCAN+rVV10": 4.69, "PBEsol": 4.27, "RPBE": 4.77}, {"member": "I", "note": "The guest's element is taken as I₂ gas, which is not its standard state. Its own record lists a doubt.", "r²SCAN": 4.85, "r²SCAN+rVV10": 4.62, "PBEsol": 4.16, "RPBE": 4.72}], "agreement": {"margin": 0.03, "all methods": {"on_each_member's_sign": {"agree": 12, "disagree": 1}, "on_each_pair's_order": {"agree": 70, "disagree": 6, "too_close_to_tell": 2}}, "r²SCAN+rVV10 against r²SCAN": {"on_each_member's_sign": {"agree": 13, "disagree": 0}, "on_each_pair's_order": {"agree": 73, "disagree": 1, "too_close_to_tell": 4}, "mean_difference": -0.0192, "mean_absolute_difference_as_percent_of_the_mean_size": 3.5, "mean_absolute_difference_in_changes_between_members_as_percent_of_their_mean_size": 6.8}, "PBEsol against r²SCAN": {"on_each_member's_sign": {"agree": 12, "disagree": 1}, "on_each_pair's_order": {"agree": 71, "disagree": 4, "too_close_to_tell": 3}, "mean_difference": -0.149, "mean_absolute_difference_as_percent_of_the_mean_size": 8.8, "mean_absolute_difference_in_changes_between_members_as_percent_of_their_mean_size": 16.2}, "RPBE against r²SCAN": {"on_each_member's_sign": {"agree": 13, "disagree": 0}, "on_each_pair's_order": {"agree": 73, "disagree": 2, "too_close_to_tell": 3}, "mean_difference": 0.00615, "mean_absolute_difference_as_percent_of_the_mean_size": 4.0, "mean_absolute_difference_in_changes_between_members_as_percent_of_their_mean_size": 8.3}}}, {"quantity": "the static binding energy of an interstitial guest to the vacancy, positive where they attract, in eV", "methods_and_checks": [{"for": ["H"], "about": "Calculated in VASP, in an ideal crystal, at r²SCAN's structures, which began from learned potentials' searches. The other methods are single points. A check against measurements of hydrogen in metals met our marks for the heats of solution, solubilities and vacancies' binding or dissociation energies."}, {"for": ["He"], "about": "Calculated in VASP, in an ideal crystal, at r²SCAN's structures, which began from learned potentials' searches. The other methods are single points. A check against measurements of helium in metals had too few cases for a verdict."}, {"for": ["B", "C", "N", "O"], "about": "Calculated in VASP, in an ideal crystal, at r²SCAN's structures, which began from learned potentials' searches. The other methods are single points. A check against measurements of B, C, N or O in metals missed our marks for the heats of solution."}, {"for": ["F", "P", "S", "Cl", "Ar", "Br", "I"], "about": "Calculated in VASP, in an ideal crystal, at r²SCAN's structures, which began from learned potentials' searches. The other methods are single points. We found no sound measurement for this sort of guest and host, so these values are unchecked."}], "members": [{"member": "H", "r²SCAN": 0.99, "r²SCAN+rVV10": 1.01, "PBEsol": 0.95, "RPBE": 0.88}, {"member": "He", "r²SCAN": 5.09, "r²SCAN+rVV10": 5.18, "PBEsol": 5.02, "RPBE": 4.9}, {"member": "B", "r²SCAN": 1.11, "r²SCAN+rVV10": 1.19, "PBEsol": 1.23, "RPBE": 0.93}, {"member": "C", "r²SCAN": 1.13, "r²SCAN+rVV10": 1.16, "PBEsol": 1.14, "RPBE": 0.99}, {"member": "N", "r²SCAN": 0.81, "r²SCAN+rVV10": 0.92, "PBEsol": 0.99, "RPBE": 0.75}, {"member": "O", "r²SCAN": 2.0, "r²SCAN+rVV10": 2.11, "PBEsol": 2.24, "RPBE": 1.96}, {"member": "F", "r²SCAN": 3.97, "r²SCAN+rVV10": 4.13, "PBEsol": 4.4, "RPBE": 3.95}, {"member": "P", "note": "Its own record lists a doubt.", "r²SCAN": 3.65, "r²SCAN+rVV10": 3.92, "PBEsol": 4.28, "RPBE": 3.34}, {"member": "S", "note": "Its own record lists a doubt.", "r²SCAN": 4.19, "r²SCAN+rVV10": 4.42, "PBEsol": 4.61, "RPBE": 3.87}, {"member": "Cl", "note": "Its own record lists a doubt.", "r²SCAN": 5.51, "r²SCAN+rVV10": 5.74, "PBEsol": 5.96, "RPBE": 5.21}, {"member": "Ar", "note": "Its own record lists a doubt.", "r²SCAN": 8.81, "r²SCAN+rVV10": 9.04, "PBEsol": 9.1, "RPBE": 8.54}, {"member": "Br", "note": "Its own record lists a doubt.", "r²SCAN": 7.81, "r²SCAN+rVV10": 8.13, "PBEsol": 8.52, "RPBE": 7.43}, {"member": "I", "note": "Its own record lists a doubt.", "r²SCAN": 9.52, "r²SCAN+rVV10": 9.91, "PBEsol": 10.29, "RPBE": 8.94}], "agreement": {"margin": 0.03, "all methods": {"on_each_member's_sign": {"agree": 13, "disagree": 0}, "on_each_pair's_order": {"agree": 75, "disagree": 3}}, "r²SCAN+rVV10 against r²SCAN": {"on_each_member's_sign": {"agree": 13, "disagree": 0}, "on_each_pair's_order": {"agree": 77, "disagree": 0, "too_close_to_tell": 1}, "mean_difference": 0.175, "mean_absolute_difference_as_percent_of_the_mean_size": 4.2, "mean_absolute_difference_in_changes_between_members_as_percent_of_their_mean_size": 3.8}, "PBEsol against r²SCAN": {"on_each_member's_sign": {"agree": 13, "disagree": 0}, "on_each_pair's_order": {"agree": 76, "disagree": 1, "too_close_to_tell": 1}, "mean_difference": 0.318, "mean_absolute_difference_as_percent_of_the_mean_size": 8.0, "mean_absolute_difference_in_changes_between_members_as_percent_of_their_mean_size": 9.4}, "RPBE against r²SCAN": {"on_each_member's_sign": {"agree": 13, "disagree": 0}, "on_each_pair's_order": {"agree": 76, "disagree": 1, "too_close_to_tell": 1}, "mean_difference": -0.223, "mean_absolute_difference_as_percent_of_the_mean_size": 5.3, "mean_absolute_difference_in_changes_between_members_as_percent_of_their_mean_size": 5.2}}}]}